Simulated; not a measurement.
{"formula": "HoGa2", "space_group": "P6/mmm", "property": "surface energy and work function", "of": {"face": "(1 0 -1 0)", "termination": "half a plane of Ho, with Ga at 1.20 Å beneath it as cut"}, "method": {"name": "r²SCAN on a slab", "program": "our DFT code", "known_error": "In our r²SCAN tests, work functions were 0.2 eV too low on average and up to 0.7 (37 faces of 16 crystals), and five elements' mean surface energies within 21% of measurement; compounds' are untested."}, "notes": ["The surface stress is rough: in our test on one face of a metal, it went from 0.8 to 1.9 N/m with the mesh and the thickness.", "The cut leaves half of one plane on each side, and a face that ends in a whole plane can have very different values.", "The cut breaks 35.4 Ho–Ga (3.15 Å) and 5.9 Ga–Ga (2.40 Å) bonds per nm², for the two new faces together.", "The slab is bare and stoichiometric. A learned potential (PET-OMat) chose its cut and starting positions, from which r²SCAN relaxed it, with its middle held. A reconstruction may have been missed, and no other thickness was tried.", "The remaining notes are on the crystal's structure and ground state.", "Ho is calculated as trivalent, with its 4f electrons held in the core, so their moment and levels are left out. Its PAW file is pslibrary's, regenerated with an added f projector that was set by agreement with VASP."], "caution": "The crystal's structure or ground state is in some doubt; see the notes after the results.", "values": {"surface_energy_J_per_m2": 1.53, "work_function_eV": 3.13, "tensile_surface_stress_averaged_over_directions_N_per_m": 0.5, "outer_atoms_move_out_from_slab_middle_A": {"Ho": -0.21}}, "structure": {"cell": {"a": 4.16, "c": 4.078}, "sites": [["Ho", "1a", 0, 0, 0], ["Ga", "2d", "1/3", "2/3", 0.5]], "relaxed_in": "r²SCAN", "starting_structure": "a measured one from the Crystallography Open Database", "slab": {"atoms": 24, "thickness_A": 14.4, "surface_cell": {"a": 4.16, "b": 8.16, "gamma": 90.0}}}, "ground_state": {"method": "r²SCAN", "program": "our DFT code", "energy_above_hull_meV_per_atom": 0, "magnetic_order_without_4f_moments": "none"}, "notes_on_the_results": {"notes": ["Another cut of this face gives 1.64 J/m².", "The remaining notes are on the crystal's structure and ground state.", "Learned potentials relaxed some other structures of this formula and put them higher, and DFT didn't calculate them, so one may still be lower."]}, "run_times": {"this_property": ["The learned potential PET-OMat, first guess at the structure, which DFT may not use (3 atoms): 7 s on 4 vCPUs (AMD EPYC).", "The learned potential PET-OMat, screening and relaxations of candidate slabs, 3 runs (at most 112 atoms): from 19 s (1 face) to 2.2 min (12 faces) on 16 vCPUs, summing to 3.1 min.", "Our DFT code, r²SCAN relaxation in a fixed cell (18 atoms, 81 k-points, cell with vacuum, 5 steps): 1.7 min on 4 vCPUs (Intel Xeon 6975P-C).", "Our DFT code, r²SCAN relaxation in a fixed cell, 3 runs (cell with vacuum): from 11 s (12 atoms, 81 k-points, 4 steps) to 42 s (24 atoms, 45 k-points, 6 steps) on 16 vCPUs (Intel Xeon), summing to 67 s.", "Our DFT code, r²SCAN single point, 6 runs: from 9 s (3 atoms, 2,704 k-points) to 77 s (6 atoms, 1,638 k-points) on 4 vCPUs, summing to 5.1 min.", "Our DFT code, r²SCAN single point, 2 runs (cell with vacuum): 18 s (12 atoms, 182 k-points) and 49 s (24 atoms, 91 k-points) on 16 vCPUs (Intel Xeon).", "Together these used 1.9 vCPU-hours.", "These runs were for 4 cuts of its faces together."]}}